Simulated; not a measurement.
{"formula": "YRu2Al10", "space_group": "Cmcm", "property": "electric field gradients and quadrupole couplings", "method": {"name": "r²SCAN", "program": "dft", "known_error": "In our tests on 74 crystals, 83 quadrupole couplings of various elements lay typically 10% from the measured ones, and within 25% four times in five, though small ones can be far off."}, "notes": ["The gradients are for atoms at rest. Vzz is the tensor's principal value of largest size. A coupling is the size of eQVzz/h, for the isotope's tabulated quadrupole moment Q (Stone, IAEA, INDC(NDS)-0833, 2021). A site's number counts its element's sites in the structure's order."], "caution": "Some of these results are doubtful; see the notes after them.", "values": {"sites": {"Y": {"Vzz_1e21_V_per_m2": -1.38, "asymmetry": 0.96}, "Ru": {"Vzz_1e21_V_per_m2": 1.9, "asymmetry": 0.38, "isotope": "101Ru", "quadrupole_coupling_size_MHz": 21.1, "highest_NQR_line_MHz": 6.18}, "Al1": {"Vzz_1e21_V_per_m2": -4.05, "asymmetry": 0.01, "Vzz_axis": "along b (towards a neighbouring Ru)", "isotope": "27Al", "quadrupole_coupling_size_MHz": 14.4, "highest_NQR_line_MHz": 4.31}, "Al2": {"Vzz_1e21_V_per_m2": 2.45, "asymmetry": 0.2, "Vzz_axis": "at 84° to its shortest bond (to Ru)", "isotope": "27Al", "quadrupole_coupling_size_MHz": 8.68, "highest_NQR_line_MHz": 2.58}, "Al3": {"Vzz_1e21_V_per_m2": 3.18, "asymmetry": 0.09, "Vzz_axis": "at 45° to its shortest bond (to Al)", "isotope": "27Al", "quadrupole_coupling_size_MHz": 11.3, "highest_NQR_line_MHz": 3.37}, "Al4": {"Vzz_1e21_V_per_m2": 0.58, "asymmetry": 0.81, "Vzz_axis": "along b (towards a neighbouring Al)", "isotope": "27Al", "quadrupole_coupling_size_MHz": 2.04, "highest_NQR_line_MHz": 0.557}, "Al5": {"Vzz_1e21_V_per_m2": 3.01, "asymmetry": 0.65, "Vzz_axis": "along a", "isotope": "27Al", "quadrupole_coupling_size_MHz": 10.7, "highest_NQR_line_MHz": 2.99}}}, "structure": {"cell": {"a": 9.028, "b": 10.202, "c": 9.081}, "sites": [["Y", "4c", 0, 0.1269, 0.25], ["Ru", "8d", 0.25, 0.25, 0], ["Al", "8e", 0.2263, 0, 0], ["Al", "8f", 0, 0.158, 0.6002], ["Al", "8f", 0, 0.3769, 0.0499], ["Al", "8g", 0.1498, 0.6305, 0.25], ["Al", "8g", 0.2252, 0.3646, 0.25]], "relaxed_in": "r²SCAN", "starting_structure": "a calculated one from the Materials Project"}, "ground_state": {"method": "r²SCAN", "program": "dft", "energy_above_hull_meV_per_atom": 0, "magnetic_order": "none"}, "notes_on_the_results": {"notes": ["By Löwdin's projections, Al1's p orbital along the axis of Vzz holds 0.81 electrons, and the two across it 0.65 each on average; Al3's p orbital along the axis of Vzz holds 0.61 electrons, and the two across it 0.77 each on average; Al5's p orbital along the axis of Vzz holds 0.65 electrons, and the two across it 0.78 each on average. These counts move charge from anions to cations, so they compare only between sites with like neighbours, and to about 0.03 electron. In our tests an imbalance of under 0.2 electron followed the gradient poorly.", "At Y and Ru, a coarser mesh of k-points may change the gradient by up to a quarter, or by 0.04 × 10²¹ V/m² where it is small.", "Where the asymmetry is near 1, Vzz's sign and axis say little."]}, "run_times": {"this_property": ["r²SCAN single point with electric field gradients, 2 runs (26 atoms): 11 s (128 k-points) and 13 s (256 k-points) on 16 vCPUs (AMD EPYC).", "r²SCAN single point (26 atoms, 240 k-points): 19 s on 16 vCPUs (AMD EPYC).", "Together these used 11 vCPU-minutes."]}}